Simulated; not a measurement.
{"formula": "Ag4Bi2O5", "space_group": "Pnna", "property": "Seebeck coefficient against doping and temperature", "of": {"carriers": "electrons"}, "method": {"name": "Boltzmann equation at a constant relaxation time, on r²SCAN's bands with spin–orbit coupling", "program": "The DFT code and BoltzTraP2 26.3.1", "known_error": "In our only tests with gaps over 1 eV in r²SCAN, on three oxides and TiCoSb, whose gaps reach 2.2 eV, it fell short of all 14 measured coefficients, typically by a third. Our checks add no k-points between the lines that a note describes, so a value can occasionally be off by several times what they show, above all where many bands cross near an edge, as in a supercell."}, "notes": ["Each mass is that of one parabolic band with as many electrons and the same conductivity or Seebeck coefficient.", "The values without an axis are for grains of all orientations side by side.", "While one sign of carrier conducts, the coefficient depends on how the relaxation time changes with energy, and not on its length. The second set of values has scattering in proportion to the density of states, which in doped crystals missed measurements by more, nearly always falling short, and sometimes had the wrong sign.", "The highest power factor is sought among the dopings of 10¹⁷ to 10²¹ per cm³ that give the coefficient the carriers' own sign, and leave the Fermi level within 0.5 eV of the gap.", "Doping only moves the Fermi level in the static crystal's bands, which is crude at 10²¹ per cm³. Phonon drag and polarons are left out, and whether the crystal can be so doped or so heated isn't calculated.", "The remaining notes are on the crystal's structure and ground state.", "r²SCAN puts Cu's and Ag's filled d levels too high, so such a compound's gap is typically 0.8 to 1.5 eV too narrow, and can close."], "values": {"net_doping_per_cm3": [1e+18, 1e+19, 1e+20, 1e+21], "seebeck_coefficient_microvolt_per_K": {"300 K": [-608, -410, -215, -58], "600 K": [-676, -478, -280, -91], "900 K": [-711, -513, -315, -120]}, "seebeck_coefficient_with_scattering_by_density_of_states_microvolt_per_K": {"300 K": [-584, -386, -198, -41], "600 K": [-654, -456, -259, -65], "900 K": [-686, -488, -289, -89]}, "seebeck_coefficient_by_axis_microvolt_per_K": {"a": {"300 K": [-576, -377, -181, -85], "600 K": [-674, -476, -283, -133], "900 K": [-732, -534, -338, -156]}, "b": {"300 K": [-598, -400, -205, -46], "600 K": [-663, -465, -267, -78], "900 K": [-700, -502, -304, -112]}, "c": {"300 K": [-638, -440, -243, -66], "600 K": [-696, -498, -299, -96], "900 K": [-720, -522, -323, -118]}}, "conductivity_over_relaxation_time_1e18_per_ohm_m_s": {"300 K": [0.016, 0.16, 1.5, 13], "600 K": [0.014, 0.14, 1.3, 12], "900 K": [0.012, 0.12, 1.2, 9.7]}, "conductivity_over_relaxation_time_by_axis_1e18_per_ohm_m_s": {"a": {"300 K": [0.0053, 0.052, 0.47, 3.0], "600 K": [0.0038, 0.038, 0.36, 3.3], "900 K": [0.0034, 0.034, 0.34, 3.2]}, "b": {"300 K": [0.028, 0.28, 2.7, 19], "600 K": [0.022, 0.22, 2.2, 16], "900 K": [0.018, 0.18, 1.7, 14]}, "c": {"300 K": [0.014, 0.14, 1.5, 17], "600 K": [0.015, 0.15, 1.5, 15], "900 K": [0.014, 0.14, 1.4, 12]}}, "undoped_seebeck_coefficient_microvolt_per_K": {"900 K": -590}, "undoped_seebeck_coefficient_with_scattering_by_density_of_states_microvolt_per_K": {"900 K": -952}, "undoped_seebeck_coefficient_by_axis_microvolt_per_K": {"a": {"900 K": null}, "b": {"900 K": -789}, "c": {"900 K": -544}}, "undoped_conductivity_over_relaxation_time_1e18_per_ohm_m_s": {"900 K": 6.4e-05}, "undoped_conductivity_over_relaxation_time_by_axis_1e18_per_ohm_m_s": {"a": {"900 K": 2.6e-05}, "b": {"900 K": 8.8e-05}, "c": {"900 K": 7.8e-05}}, "undoped_carriers_of_each_sign_per_cm3": {"900 K": 4200000000000000.0}, "fermi_level_above_the_conduction_band_bottom_eV": {"300 K": [-0.12, -0.06, 0.0, 0.14], "600 K": [-0.3, -0.18, -0.05, 0.12], "900 K": [-0.49, -0.31, -0.13, 0.1]}, "conductivity_mass_in_electron_masses": {"300 K": [1.8, 1.8, 1.8, 2.2], "600 K": [2.1, 2.1, 2.1, 2.4], "900 K": [2.4, 2.4, 2.4, 2.9]}, "seebeck_mass_in_electron_masses": {"300 K": [2.4, 2.4, 2.3, 2.0], "600 K": [2.1, 2.1, 2.0, 1.6], "900 K": [1.8, 1.8, 1.8, 1.5]}, "highest_power_factor_over_relaxation_time_1e10_W_per_m_K2_s": {"300 K": 7.5, "600 K": 14, "900 K": 17}, "doping_at_that_power_factor_per_cm3": {"300 K": 2e+20, "600 K": 4e+20, "900 K": 5e+20}, "seebeck_coefficient_at_that_power_factor_microvolt_per_K": {"300 K": -168, "600 K": -174, "900 K": -184}, "gap_of_these_bands_eV": 1.94}, "structure": {"cell": {"a": 14.286, "b": 5.836, "c": 8.73}, "sites": [["Ag", "4c", 0.25, 0, 0.0632], ["Ag", "4d", 0.748, 0.25, 0.25], ["Ag", "8e", 0.0795, 0.511, 0.6427], ["Bi", "8e", 0.1114, 0.5039, 0.0845], ["O", "4c", 0.25, 0, 0.563], ["O", "8e", 0.0444, 0.0536, 0.6271], ["O", "8e", 0.115, 0.6359, 0.4185]], "relaxed_in": "r²SCAN", "starting_structure": "a measured one from the Crystallography Open Database"}, "ground_state": {"method": "r²SCAN", "program": "dft", "energy_above_hull_meV_per_atom": 6, "magnetic_order": "none"}, "notes_on_the_results": {"notes": ["The bands have a gap of 1.94 eV, against a gap of 2.03 eV without spin–orbit coupling.", "The sums count the calculated bands' states within 1.2 eV of the band edges, with BoltzTraP2's limit on the Fermi function's argument (fd._FD_XMAX) set to 60. For the second set, our script finds the mean squared velocity at each energy in bins of 0.005 meV, on up to eight randomly shifted k-meshes.", "BoltzTraP2 interpolated the bands from 414 k-points that symmetry leaves distinct, and misses further points near the edges by about 1 meV. The crystal's lattice planes lie up to 14.3 Å apart, so each k-point near a band edge was put on a line of 16 across the zone, at right angles to those planes. As a check, the sums were repeated with lines of half as many, and with a Fourier series that is smoother from one line to the next, each time with other random shifts. That changes the given tables of Seebeck coefficients and conductivities by 3% or less, with a coefficient's size taken as at least 86 μV/K and at most 500. Any that it changes by over 5%, or doesn't give, is null, as is an axis's coefficient wherever its conductivity is. So is any mass or power factor that rests on one, or itself changes by over 10%, or whose best doping isn't settled.", "The undoped values hang on the gap, and the coefficient above all on the assumption that electrons and holes have the same relaxation time. At 900 K they hold only for a perfect crystal, since a real one's defects can outnumber so few carriers. At 300 and 600 K so few carriers cross the gap that they aren't given."]}, "run_times": {"this_property": ["r²SCAN+SOC single point with band energies, 8 runs (44 atoms, 12 k-points): from 1.7 min (bands at 18 k-points) to 4.5 min (bands at 62 k-points) on 16 vCPUs, summing to 27 min.", "r²SCAN+SOC single point with band energies (44 atoms, 12 k-points, bands at 30 k-points): 6 s on one H100 GPU.", "BoltzTraP2, band interpolation and Boltzmann transport, 3 runs (44 atoms, 32 bands): from 12 s (224 irreducible k-points) to 25 s (414 irreducible k-points) on 4 vCPUs (AMD EPYC), summing to 60 s.", "Together these used 7.3 vCPU-hours and 6 s of an H100."]}}